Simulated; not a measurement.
{"formula": "Rh4AuZnGa2", "space_group": "P4/mmm", "property": "relaxed structure and formation energy", "method": {"name": "r²SCAN", "program": "dft", "known_error": "On alloys and other crystals with few anions or none in our tests, it missed measured formation enthalpies by 0.05 eV per atom and volumes by 1.5% on average. Its competing phases and elements may have used any of our builds. Put on one zero, their energies agreed within 0.13 meV per atom in nine of ten, but about one magnetic run in fifty ended in another state."}, "notes": ["A learned potential took the relaxation's first steps, and DFT finished it. No distortion of lower symmetry was looked for, except any that an order of spins or orbitals brings, so the crystal may be unstable against one.", "The values with spin–orbit coupling rest on a further run, with no atom moved. All the others leave it out.", "The hull is built from a list of measured and predicted phases of these elements, in the same method. Most of those were relaxed by a learned potential and then loosely by DFT, which in a few left the potential's cell as it was.", "In our tests the cohesive energies of 22 transition metals missed by 0.4 eV per atom on average, and a compound carries its elements' errors in proportion.", "The states at the Fermi level are averaged over about 0.1 eV.", "A label such as Ga1 counts that element's sites, in the structure's order.", "The formation energy is relative to fcc Rh, fcc Au, hcp Zn and α-Ga.", "Our list of phases has no other structure of this formula, so none was compared."], "values": {"formation_energy_eV_per_atom": -0.43, "energy_above_hull_meV_per_atom": 109, "cohesive_energy_eV_per_atom": 4.47, "band_gap_eV": 0.0, "states_at_fermi_level_per_eV_per_atom": 0.79, "unenhanced_sommerfeld_coefficient_mJ_per_K2_per_mol_of_atoms": 1.85, "density_g_per_cm3": 11.99, "volume_Å3_per_atom": 14.08, "magnetic_order": "none", "formation_energy_with_spin_orbit_eV_per_atom": -0.435, "band_gap_with_spin_orbit_eV": 0.0, "states_at_fermi_level_with_spin_orbit_per_eV_per_atom": 0.8, "dimensions_of_bonding": 3, "is_polar": false, "nearest_neighbours_Å": {"Rh–Ga": 2.59, "Rh–Zn": 2.59, "Rh–Au": 2.68}, "neighbours": {"Rh": "2 Zn at 2.59 Å, 4 Ga (2 at 2.59 and 2 at 2.68 Å), 2 Au at 2.68 Å and 5 Rh (1 at 2.93 and 4 at 3.01 Å)", "Au": "8 Rh at 2.68 Å and 6 Ga (4 at 3.01 and 2 at 3.10 Å)", "Zn": "8 Rh at 2.59 Å and 6 Ga (4 at 3.01 and 2 at 3.10 Å)", "Ga1": "8 Rh at 2.59 Å, 4 Zn at 3.01 Å and 2 Au at 3.10 Å", "Ga2": "8 Rh at 2.68 Å, 4 Au at 3.01 Å and 2 Zn at 3.10 Å"}, "lowest_mixture_of_other_formulas": [{"formula": "Rh3ZnGa2", "space_group": "P-3m1", "share_of_atoms": 0.75, "formation_energy_eV_per_atom": -0.719, "structure_is_by_analogy": true}, {"formula": "Au", "share_of_atoms": 0.125}, {"formula": "Rh", "share_of_atoms": 0.125}], "energy_above_that_mixture_meV_per_atom": 109}, "structure": {"cell": {"a": 4.263, "c": 6.198}, "sites": [["Rh", "4i", 0, 0.5, 0.2633], ["Au", "1a", 0, 0, 0], ["Zn", "1d", 0.5, 0.5, 0.5], ["Ga", "1b", 0, 0, 0.5], ["Ga", "1c", 0.5, 0.5, 0]], "relaxed_in": "r²SCAN", "before_relaxation": {"source": "a calculated one from the Open Quantum Materials Database", "space_group": "P4/mmm", "cell": {"a": 4.318, "c": 6.249}, "sites": [["Rh", "4i", 0, 0.5, 0.2631], ["Au", "1a", 0, 0, 0], ["Zn", "1d", 0.5, 0.5, 0.5], ["Ga", "1b", 0, 0, 0.5], ["Ga", "1c", 0.5, 0.5, 0]]}}, "notes_on_the_results": {"notes": ["No lower state came from starting with parallel or opposed spins. The first, coarse run had moments, which died in the relaxation."]}, "run_times": {"relaxation_and_ground_state": ["The learned potential PET-MAD, first guess at the structure, which DFT may not use (8 atoms): 14 s on 4 vCPUs (AMD EPYC).", "r²SCAN single point, 11 runs: from 6 s (8 atoms, 256 k-points, light settings) to 50 s (16 atoms, 128 k-points, spin-polarised, light settings) on 4 vCPUs, summing to 3.2 min.", "r²SCAN relaxation, 2 runs (8 atoms, 360 k-points, spin-polarised, 6 steps): 11 to 13 s each on 16 vCPUs (AMD EPYC).", "r²SCAN single point with band energies (8 atoms, 392 k-points, bands at 193 k-points): 11 s on 4 vCPUs (AMD EPYC).", "r²SCAN single point with density of states (8 atoms, 245 k-points, 1,960-point k-mesh for the density of states): 8 s on 4 vCPUs (AMD EPYC).", "r²SCAN+SOC single point with density of states (8 atoms, 245 k-points, 1,960-point k-mesh for the density of states): 18 s on 16 vCPUs (AMD EPYC).", "Together these used 26 vCPU-minutes."]}}